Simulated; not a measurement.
{"material": "amorphous Si₅₅Y₂₅Al₂₀ oxide", "family": "silicate glasses and oxynitrides", "design": {"base": "Si", "second": "Al", "second_percent": 20, "third": "Y", "third_percent": 25, "fourth": null, "fourth_percent": 0, "nitrogen": 0}, "nominal_atomic_percent": {"Al": 7.21, "O": 63.96, "Si": 19.82, "Y": 9.01}, "method": "The learned potential PET-MAD-S 1.6 cooled 6 melts of about 99 atoms (starting temperature 3700 to 4200 K) at 81 to 92 K/ps, with its pressure corrected to DFT's, to 45% of their starting temperature, and then to 300 K in a few ps. r²SCAN+rVV10 then relaxed each glass's atoms and volume at 0 K. Springs kept the hot anions from pairing. So fast a quench leaves more disorder than a real glass has, and the composition may really crystallise or unmix. VASP then calculated the cells in r²SCAN+rVV10 at one k-point, without spin. A cell counts as relaxed if no force is over 0.15 eV/Å. A learned potential proposes how the ions follow a strain or a field, and directions in which it slides are pinned. That can leave one cell's modulus a fifth too high. The moduli are Voigt's averages, an upper bound. Neighbours are counted within 1.32 times the cation's usual distance to its three nearest anions, and their means are over the cations. The mean bond length averages each kind of bond's median. The formation energy is from the elements' crystals and molecules, whose runs had their own cutoff and k-meshes, with no correction. The electrons' responses are plain r²SCAN's. The spectrum is of independent electrons on a finer mesh, with the empty bands raised by HSE06's shift. Tauc's line is fitted where α is 30,000 to 200,000 per cm, and no gap is given where it ends well below the cells' lowest transitions. The index is at 633 nm, from ε∞ in a finite field, with that spectrum's dispersion.", "check_against_measurements": {"summary": "Against measurements on dense films and bulk glasses of oxides and oxynitrides, this method's mean error, and its root-mean-square error in a change, were: density 1% low and 5% (45 cases); Young's modulus 18% low and 21% (29 cases); index 1% high and 3% (34 cases); dielectric constant κ 3% low and 37% (76 cases); Tauc gap 13% low and 23% (31 cases, and 1 with no value). Over amorphous materials of all sorts, they were 1% high and 2% for 50 bond lengths, and 1% high and 13% for 53 coordination numbers. No formation energy or thermal conductivity was compared.", "properties": {"density": {"bar": "met", "least_change_taken_as_resolved": "12%"}, "Young's modulus": {"bar": "missed, with an error in a change of 21% (23% among films), against a bar of 11% and 64% for predicting no change", "least_change_taken_as_resolved": "26%"}, "refractive index": {"bar": "missed, with an error in a change of 4.1% among films, against a bar of 3.5% and 19% for predicting no change", "least_change_taken_as_resolved": "7%"}, "dielectric constant κ": {"bar": "missed, with an error in a change of 37% (45% among films), against a bar of 15% and 90% for predicting no change", "least_change_taken_as_resolved": "45%"}, "Tauc gap": {"bar": "missed, with an error in a change of 23%, against a bar of 9% and 39% for predicting no change", "least_change_taken_as_resolved": "26%"}, "mean bond length": {"bar": "missed, with an error in a change of 2.7% among films, against a bar of 2% and 22% for predicting no change", "least_change_taken_as_resolved": "4%"}, "mean coordination number": {"bar": "missed, with an error in a change of 13% (15% among films), against a bar of 10% and 69% for predicting no change", "least_change_taken_as_resolved": "17%"}}}, "density_g_per_cm3": {"mean": 3.263, "standard_error": 0.046, "cells": 6}, "youngs_modulus_gpa": {"mean": 87.163, "standard_error": 2.002, "cells": 6}, "refractive_index": {"mean": 1.647, "standard_error": 0.013, "cells": 4}, "static_dielectric_constant": {"mean": 7.847, "standard_error": 0.866, "cells": 4}, "tauc_gap_ev": {"mean": 6.395, "standard_error": 0.05, "cells": 4}, "mean_coordination": {"mean": 4.701, "standard_error": 0.03, "cells": 6}, "mean_bond_length_angstrom": {"mean": 1.9, "standard_error": 0.008, "cells": 6}, "formation_energy_ev_per_atom": {"mean": -3.23, "standard_error": 0.008, "cells": 6}, "reuss_lower_bound_on_youngs_modulus_gpa": 76.731, "neighbours": {"Al": {"O": {"number": 4.333, "median_distance_angstrom": 1.785}}, "O": {"Al": {"number": 0.479, "median_distance_angstrom": 1.785}, "Si": {"number": 1.242, "median_distance_angstrom": 1.625}, "Y": {"number": 0.926, "median_distance_angstrom": 2.327}}, "Si": {"O": {"number": 4.0, "median_distance_angstrom": 1.625}}, "Y": {"O": {"number": 6.519, "median_distance_angstrom": 2.327}}}, "spectrum": {"note": "Near and below the gap it includes the defect states that so fast a quench leaves.", "photon_energy_ev": [5.4, 5.9, 6.4, 6.9, 7.4, 7.9, 8.4, 8.9, 9.4], "epsilon_2": [0.001, 0.004, 0.03, 0.13, 0.353, 0.755, 1.226, 1.643, 2.026]}, "notes_on_the_results": {"remarks": ["HSE06's highest filled and lowest empty levels at Γ, which may be a defect's, lie 5.86, 5.72, 5.80, 5.25 eV apart in the cells. It puts the six levels on each side of the gap 1.19 eV further apart, on average, than r²SCAN does.", "Tauc's line is fitted to the cells' mean r²SCAN spectrum of independent electrons, raised by that much, where α is 30,000 to 200,000 cm⁻¹. α first reaches 10,000 cm⁻¹ at 6.60 eV and 100,000 cm⁻¹ at 7.65 eV.", "The cells' own indices are 1.656, 1.635, 1.678, 1.621, and those cells' mean density is 3.233 g/cm³."]}, "run_times": ["melt and quench on the learned potential PET-MAD-S 1.6 (with VASP's single points, to correct its pressure), 6 runs (97 to 100 atoms): 6,704 to 7,029 s each on 4 vCPUs (AMD EPYC).", "r²SCAN+rVV10 relaxation in VASP, 6 runs (97 to 100 atoms): 423 to 1,249 s each on 16 vCPUs (AMD EPYC, Intel Xeon).", "r²SCAN response to a field in VASP, 4 runs (97 to 100 atoms): 730 to 1,519 s each on 16 vCPUs (AMD EPYC, Intel Xeon).", "r²SCAN+rVV10 force constants in VASP, 4 runs (97 to 100 atoms): 432 to 1,455 s each on 16 vCPUs (AMD EPYC, Intel Xeon).", "r²SCAN+rVV10 elastic constants in VASP, 6 runs (97 to 100 atoms): 582 to 1,254 s each on 16 vCPUs (AMD EPYC, Intel Xeon).", "HSE06 levels in VASP, 4 runs (97 to 100 atoms): 132 to 312 s each on 16 vCPUs (AMD EPYC, Intel Xeon).", "r²SCAN optical spectrum in VASP, 4 runs (97 to 100 atoms): 615 to 938 s each on 16 vCPUs (AMD EPYC).", "r²SCAN response to a field in VASP (again, by damped steps, as the Born charges had missed their sum rule) (100 atoms): 2,993 s on 16 vCPUs (AMD EPYC)."]}